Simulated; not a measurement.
{"formula": "CeCoGeH", "space_group": "P4/nmm", "property": "Raman spectrum", "method": {"name": "harmonic modes at Γ, from force constants by displacements in r²SCAN", "program": "The DFT code, with our own scripts for the modes and their symmetries", "known_error": "In our tests on 8 metals, half of 23 measured Raman lines were met within 2.1%, but three were 13 to 15% off."}, "notes": ["Only a few kinds of bond are examined in naming a mode's motion, so it may also stretch others.", "The lines' areas aren't calculated.", "The magnetic order has less symmetry than the atoms, and the modes are averaged over its domains, so any splitting that it causes is left out.", "Scattering by magnons is left out.", "The k-points can move a metal's low modes far: in our tests a denser mesh raised one by half in one metal, and made a large imaginary one real in another.", "The remaining notes are on the crystal's structure and ground state.", "r²SCAN leaves the 4f electron of trivalent Ce at the Fermi level, which can make an insulator a metal. A partly filled 4f shell has several states in r²SCAN, and a calculation can end in one that is up to 0.1 eV per atom above the lowest.", "r²SCAN can give a metal moments that are too large, or that the real one lacks, and can choose the wrong order.", "r²SCAN puts the magnetic metals Cr, Fe and Co too low in energy beside many of their compounds, so this crystal's energy above the hull may be too high."], "caution": "Some of these results are doubtful; see the notes after them.", "values": {"lines_allowed_by_symmetry": 8, "strongest_line_cm-1": null, "strongest_line_percent_of_area": null, "strongest_line_efficiency_1e-9_per_cm_per_sr": null, "total_efficiency_1e-9_per_cm_per_sr": null, "lines": [{"frequency_cm-1": 106, "symmetry": "Eg", "kinetic_energy_and_motion": "Ce 85%"}, {"frequency_cm-1": 130, "symmetry": "A1g", "kinetic_energy_and_motion": "Ce 99%"}, {"frequency_cm-1": 160, "symmetry": "Eg", "kinetic_energy_and_motion": "Ge 51%, Co 34%"}, {"frequency_cm-1": 189, "symmetry": "A1g", "kinetic_energy_and_motion": "Ge 99%; stretches Co–Ge"}, {"frequency_cm-1": 203, "symmetry": "B1g", "kinetic_energy_and_motion": "Co 100%; stretches Co–Ge"}, {"frequency_cm-1": 257, "symmetry": "Eg", "kinetic_energy_and_motion": "Co 63%, Ge 37%; stretches Co–Ge"}, {"frequency_cm-1": 833, "symmetry": "B1g", "kinetic_energy_and_motion": "H 100%; stretches Ce–H"}, {"frequency_cm-1": 894, "symmetry": "Eg", "kinetic_energy_and_motion": "H 100%; stretches Ce–H"}], "optical_modes_by_where_symmetry_allows_them": {"Raman": "2A1g + 2B1g + 4Eg", "infrared": "3A2u + 3Eu"}}, "structure": {"origin_choice": 2, "cell": {"a": 4.034, "c": 7.552}, "sites": [["Ce", "2c", 0.25, 0.25, 0.3263], ["Co", "2a", 0.75, 0.25, 0], ["Ge", "2c", 0.25, 0.25, 0.8325], ["H", "2b", 0.75, 0.25, 0.5]], "relaxed_in": "r²SCAN", "starting_structure": "a measured one from the Crystallography Open Database"}, "ground_state": {"method": "r²SCAN", "program": "dft", "energy_above_hull_meV_per_atom": 2, "magnetic_order": "ferrimagnetic", "kind_of_order_is_decided_in_this_method": false}, "notes_on_the_results": {"notes": ["In r²SCAN the crystal has no gap, so any laser would be in resonance.", "Its harmonic spectrum, by frozen waves, isn't settled, since shifts of the atoms by about 0.003 Å changed the energy or the moments by more than harmonic forces allow. So its stability isn't known, and the same may have spoilt the numbers here.", "The remaining notes are on the crystal's structure and ground state.", "The magnetic order is undecided, since the lowest states are too close to rank with confidence.", "In its magnetic order, a distortion shifts atoms by up to 0.01 Å, which is averaged out in the structure that is given."]}, "run_times": {"this_property": ["r²SCAN finite-difference Γ-point phonons with their ground state (8 atoms, 720 k-points, spin-polarised): 32 min on 16 vCPUs (Intel Xeon)."]}}